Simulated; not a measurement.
{"formula": "BeSiP2", "space_group": "I-42d", "property": "point defect", "of": {"defect": "Si vacancy"}, "method": {"name": "r²SCAN supercell at one k-point, searched from several starting structures in PBEsol, corrected for its size, and set against HSE06's band edges", "program": "VASP 6.6.1, with our DFT code for the band edges and the permittivity, and pydefect 0.10.1 for the correction"}, "notes": ["Charges from +2 to −4 were calculated, in a supercell of 48 atoms whose images lie 9.6 Å apart. There, at one mean-value k-point, away from Γ, VASP relaxed 44 defect structures with PBEsol, and then, with r²SCAN, the best at each charge that the defect held. A relaxation stops, often at its first step in the second functional, once it is predicted to gain under 4 meV more in the first or 8 meV in the second, and that gain is counted. One that runs out of steps may have up to 50 meV left. The size correction (after Kumagai and Oba) uses a static permittivity of 9.7 to 10.1 by axis.", "At a charge of −2 or above, the vacancy's holes can bond the anions around it in many ways. So further starting structures brought those anions together, or moved one towards the empty site. The most promising new structures, if any, were also relaxed in r²SCAN, and count where it finds them clearly lower. A still lower one isn't ruled out.", "The remaining notes are on the crystal's structure and ground state.", "The gap in r²SCAN is typically 20 to 30% too narrow, by our tests."], "caution": "Some of these results are doubtful; see the notes after them.", "structure": {"cell": {"a": 5.117, "c": 10.201}, "sites": [["Be", "4a", 0, 0, 0], ["Si", "4b", 0, 0, 0.5], ["P", "8d", 0.2367, 0.25, 0.125]], "relaxed_in": "r²SCAN", "starting_structure": "a calculated one from the Alexandria database"}, "values": {"host_band_gap_eV": 1.87, "stable_charges": [2, 1, 0], "further_charges_may_be_stable": true, "transition_levels": [{"charges": "+2/+1", "above_valence_band_eV": 0.35, "below_conduction_band_eV": 1.53}, {"charges": "+1/0", "above_valence_band_eV": 0.93, "below_conduction_band_eV": 0.94}], "formation_energy_with_fermi_level_at_valence_band_top_eV": {"+2": 1.53, "+1": 1.88, "0": 2.81, "-1": 5.08, "-2": 6.69, "-3": 8.78}, "formation_energy_with_fermi_level_in_mid_gap_eV": 2.81, "growth_for_these_energies": {"favours_the_defect": "most", "chemical_potentials_from_elements_at_0_K_eV": {"Si": -0.61}, "in_equilibrium_with": ["solid BeP₂ from the Materials Project"]}, "opposite_growth": {"chemical_potentials_from_elements_at_0_K_eV": {"Si": 0.0}, "in_equilibrium_with": ["elemental Si"], "adds_to_formation_energy_eV": 0.61}, "unpaired_electrons": {"+2": 0, "+1": 1, "0": 0}, "capture_of_a_carrier": {"charge_before": 1, "captures": "electron", "zero_phonon_line_eV": 0.94, "relaxation_energy_eV": 0.38, "mean_phonon_energy_meV": 33, "huang_rhys_factor": 11.4, "classical_barrier_to_nonradiative_capture_eV": 0.21, "emission_peak_if_radiative_eV": 0.56, "emission_width_at_300_K_eV": 0.35}}, "ground_state": {"method": "r²SCAN", "program": "our DFT code", "energy_above_hull_meV_per_atom": 0, "magnetic_order": "none"}, "notes_on_the_results": {"notes": ["Aligned by the mean electrostatic potential, HSE06's valence-band top lies 0.33 eV below r²SCAN's, and its conduction-band bottom 0.07 eV above r²SCAN's, whose gap is 1.47 eV with the supercell's settings. Unless it is said below, a deep level stays put while those edges move, so its depth changes by that edge's shift.", "No negative state was found to be stable in the gap (though the crossing (0/−2) lies only 0.06 eV inside the conduction band).", "At a charge of 0, one P atom nearby moves 2.2 Å, into the empty site, and then has 3 P at 2.22 to 2.25 Å. At a charge of +1, with one unpaired electron and 47% of the atoms' spin on one Si, one P atom nearby moves 2.1 Å, into the empty site, and then has 3 P at 2.23 Å. At a charge of +2, one P atom nearby moves 2.1 Å, into the empty site, and then has 3 P at 2.23 Å.", "At a charge of +1 the defect can capture an electron from the conduction-band bottom, which frees 0.94 eV. The atoms then move, by 2.1 amu^½ Å in mass-weighted distance, and give 0.38 eV to phonons, so the emission peaks at 0.56 eV. Of that relaxation, 0.03 eV is the correction for the cell's size, mostly for the ions' polarisation beyond it. The motion and its forces are only those within the cell. By the forces that set off that motion, the phonons' mean energy is 33 meV, and so the Huang–Rhys factor is 11. That makes the band 0.26 eV wide at half its height in the cold, and 0.35 eV at 300 K. The two states' parabolas cross 0.21 eV up, which is the classical barrier to capture without light. Any error in HSE06's gap passes into these energies. Stiff modes rule the phonons' mean energy, so the Huang–Rhys factor is a lower bound. In our tests in GaN, this method's emission peaks were 0.15 to 0.9 eV too low.", "With the Fermi level at the conduction-band bottom, Be on Si's site and a distant vacancy of Be together cost 1.9 eV less, so there this vacancy may turn into such a pair.", "With the Fermi level at the valence-band top, the formation energy is 11.40 eV at a charge of −4. By these runs that charge is never stable, and in a larger cell the defect may not keep it.", "The size correction reaches 2.7 eV, so the energy at a charge of −3 is less sure. At a charge of 0, +1 and +2 it has in effect become P on Si's site beside a vacancy of P. No barrier to that change was calculated, so a plain vacancy may persist, with other levels. Only the nearest neighbours are listed, so longer bonds may be left out."], "on_the_method": {"known_error": "This sort of defect wasn't checked systematically, but donors' levels deeper than 0.1 eV were 0.4 eV from measured ones on average, and anion vacancies' 0.6 eV; formation energies were 0.5 eV off for Schottky and Frenkel pairs, nearly all in halides, and a like calculation of neutral oxygen vacancies was 0.8 eV off."}}, "run_times": {"this_property": ["Our DFT code, r²SCAN single point (8 atoms, 75 k-points): 4 s on 4 vCPUs (Intel Xeon 6975P-C).", "Our DFT code, HSE06 single point with band energies (8 atoms, 147 k-points, bands at 2 k-points): 4.2 min on 16 vCPUs (Intel Xeon).", "Our DFT code, r²SCAN single point with band energies (8 atoms, 147 k-points, bands at 4 k-points): 6 s on 4 vCPUs (Intel Xeon).", "Our DFT code, r²SCAN DFPT Γ-point phonons, permittivity and Born charges with their ground state (8 atoms, 200 k-points, 600-point k-mesh for the density and further k-points of its own for the field's response): 17 s on 16 vCPUs (AMD EPYC).", "pydefect, finite-size charge corrections, 43 runs: 2 to 3 s each on 4 vCPUs, summing to 1.8 min.", "Its runs, timed or not, include those on the perfect crystal, and any on an element, but not those behind its hull of competing phases."]}}